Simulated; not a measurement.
{"formula": "NaCrP2O7", "space_group": "P2_1/c", "property": "orbital make-up of the electronic states", "method": {"name": "r²SCAN+U (U = 1 eV on Cr), with Löwdin's projections of the states", "program": "our DFT code", "known_error": "In our tests on eleven compounds of Cr to Ni, VASP's U, which acts on other orbitals than our DFT code's, gave the d states 1 to 9 points more of the valence edge, in one made the lowest empty state another band's, and moved the d states' centre up by up to 0.4 eV and the anion's p down by up to 0.6 in the five where those were compared, while another choice of orbitals often changes a share by 10 to 60% of itself."}, "notes": ["Our DFT code projects the states on free atoms' orbitals, made orthogonal by Löwdin's method, and our own script averages over energy, so counts and shares are approximate.", "A shell's centre is the mean energy of the middle 80% of its filled states, over all its element's atoms, and its marks are the means around their 10% and 90% points. Its count includes its share of the bonds, so a formally empty shell has one too.", "What a shell has below the lowest energy that is counted, as in the 2s bands of N, O and F, is left out, so its count can be short.", "Energies are from the valence-band top, and states are counted down to −12 eV. A shell may have gaps between its marks, so its centre is a mean and needn't be a level. Weight in a distant band can pull a mark far out, and the centre too.", "The U lowers the filled states of the shell that it acts on and raises the empty ones, so these figures depend on its size.", "The shares of the highest filled and the lowest empty state are means over any states that are degenerate with them. Those within 0.3 eV can differ, since a flatter band nearby can outweigh that state.", "The rest of the states lies in shells that aren't named, such as most elements' outer s, or in no orbital, as between the atoms. Most metals' empty p shells aren't projected on, so their neighbours' counts and shares take in part of that weight.", "The remaining notes are on the crystal's structure and ground state.", "In our tests on oxides, the gap in r²SCAN with a U missed measured ones by 0.5 eV on average, and was about as often too wide as too narrow.", "r²SCAN+U can choose the wrong magnetic order, or give one to a crystal that really has none."], "caution": "The crystal's structure or ground state is in some doubt; see the notes after the results.", "values": {"filled_shells": {"Cr 3d": {"electrons_per_atom": 4.0, "centre_eV": -2.18, "lower_mark_eV": -6.0, "upper_mark_eV": -0.2}, "P 3p": {"electrons_per_atom": 1.1, "centre_eV": -5.96, "lower_mark_eV": -9.3, "upper_mark_eV": -2.8}, "O 2p": {"electrons_per_atom": 5.0, "centre_eV": -3.63, "lower_mark_eV": -7.3, "upper_mark_eV": -1.2}}, "shares_within_0.3_eV_of_the_valence_band_top_percent": {"Cr 3d": 51, "O 2p": 45, "P 3p": 1, "the rest": 3}, "shares_within_0.3_eV_of_the_conduction_band_bottom_percent": {"Cr 3d": 70, "O 2p": 15, "P 3p": 2, "the rest": 13}, "shares_of_the_highest_filled_state_percent": {"O 2p": 49, "Cr 3d": 48, "P 3p": 1, "the rest": 3}, "shares_of_the_lowest_empty_state_percent": {"Cr 3d": 71, "O 2p": 11, "P 3p": 2, "the rest": 15}}, "structure": {"cell": {"a": 7.301, "b": 7.819, "c": 9.499, "beta": 111.74}, "sites": [["Na", "4e", 0.2095, 0.0223, 0.2063], ["Cr", "4e", 0.2412, 0.007, 0.7526], ["P", "4e", 0.1725, 0.7109, 0.9558], ["P", "4e", 0.4253, 0.2457, 0.0444], ["O", "4e", 0.0321, 0.5847, 0.8499], ["O", "4e", 0.1379, 0.6038, 0.4007], ["O", "4e", 0.191, 0.7029, 0.1202], ["O", "4e", 0.3087, 0.2156, 0.8772], ["O", "4e", 0.3145, 0.1334, 0.6064], ["O", "4e", 0.3772, 0.6525, 0.9414], ["O", "4e", 0.4877, 0.0823, 0.1378]], "relaxed_in": "r²SCAN+U (U = 1 eV on Cr)", "starting_structure": "a calculated one from the Materials Project"}, "ground_state": {"method": "r²SCAN+U", "program": "our DFT code", "energy_above_hull_meV_per_atom": 0, "magnetic_order": "antiferromagnetic", "kind_of_order_is_decided_in_this_method": false}, "notes_on_the_results": {"notes": ["The remaining notes are on the crystal's structure and ground state.", "The magnetic order is undecided, since the lowest states are too close to rank with confidence.", "The gap depends on the order: in r²SCAN+U and on the same k-points, another state, with a net moment of 1.5 μB per formula unit, has a gap that is 0.33 eV narrower."]}, "run_times": {"this_property": ["Our DFT code, r²SCAN+U single point with density of states (44 atoms, 48 k-points, 392-point k-mesh for the density of states, spin-polarised): 5.1 min on 16 vCPUs (AMD EPYC)."]}}